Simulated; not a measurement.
{"material": "amorphous B₀.₈Mg₀.₂O₁.₄ on 4H-SiC", "family": "amorphous insulators on GaN and silicon carbide", "design": {"channel": "4H-SiC", "host": "B", "guest": "Mg", "share": 0.2, "nitrogen": 0}, "what": "one cell of amorphous B₀.₈Mg₀.₂O₁.₄", "formula": "Mg11B44O77", "method": "Quenched from the melt with the learned potential PET-MAD, which also gave the vibrations, and relaxed with its cell in r²SCAN (our DFT code). The gap with vibrations is from one snapshot, so its difference from the gap at rest is noisy. A gap is at Γ. It passes over one filled level for every 20 anions, and up to as many empty ones that are spread over fewer than ten atoms. The optical permittivity is from r²SCAN in VASP.", "check_against_measurements": {"summary": "Barriers for holes were compared with 18 photoemission values from three groups, mostly of simple oxides on GaN. A change of insulator within one group's values was 0.63 eV off, against 1.03 eV for predicting no change, but among the metal oxides alone it was hardly better than predicting no change. Barriers for electrons failed the same check (1.6 eV off, no better than no change), and oxynitrides, the interface's own dipole and the other properties are unchecked.", "properties": {"barrier for holes": {"bar": "missed, with an error in a change of 0.63 eV, where 0.5 was allowed and predicting no change gives 1.03", "least_change_taken_as_resolved": "0.65 eV"}}, "failed": {"barrier for electrons": "an error in a change of 1.63 eV, against a bar of 0.50 and 1.60 for predicting no change"}}, "caveats": ["The hybrid's gaps of these glasses can miss those of real films by about 2 eV either way. Silica's is 9.9 eV against a measured 8.9 (Afanas'ev and Stesmans, 2000), and MgO's barriers on GaN are 2.3 eV for holes and 0.1 for electrons, against a measured 1.2 and 2.8 (Supardan and colleagues, 2019)."], "caution": "Some of these results are doubtful; see the notes after them.", "quench_ps": 14.4, "partly_crystallised": false, "density_g_cm3": 1.984, "optical_permittivity_zz": 2.206, "gap_ev": {"r2scan": 5.492, "hse06": 6.581, "dielectric_dependent_pbe0": 9.38, "dielectric_dependent_pbe0_with_vibrations": 9.061}, "cations": {"B": {"anions_around": 3.114, "median_bond_angstrom": 1.378}, "Mg": {"anions_around": 5.182, "median_bond_angstrom": 2.05}}, "largest_force_left_ev_angstrom": 0.015, "structure_from_learned_potential": {"lattice_angstrom": [[12.074, 0.0, 0.0], [0.0, 12.074, 0.0], [0.0, 0.0, 12.074]], "sites_fractional": [["O", 0.0418, 0.6113, 0.2896], ["O", 0.1536, 0.7937, 0.6119], ["O", 0.7871, 0.8784, 0.381], ["B", 0.8565, 0.3264, 0.3261], ["B", 0.1665, 0.6566, 0.0092], ["Mg", 0.8305, 0.4172, 0.5661], ["O", 0.7668, 0.807, 0.5661], ["O", 0.0901, 0.0745, 0.4058], ["B", 0.4448, 0.8995, 0.7019], ["O", 0.5918, 0.5978, 0.9874], ["B", 0.4472, 0.1399, 0.4026], ["Mg", 0.3713, 0.7875, 0.9278], ["O", 0.3068, 0.9582, 0.9634], ["B", 0.0566, 0.1222, 0.668], ["Mg", 0.8915, 0.701, 0.5625], ["O", 0.3209, 0.4546, 0.8374], ["B", 0.6472, 0.5429, 0.6686], ["Mg", 0.6442, 0.7929, 0.6747], ["O", 0.9744, 0.8111, 0.6924], ["B", 0.14, 0.6233, 0.2122], ["B", 0.604, 0.7086, 0.989], ["B", 0.2756, 0.5294, 0.5161], ["O", 0.4478, 0.2477, 0.3655], ["Mg", 0.4428, 0.9485, 0.4993], ["O", 0.0449, 0.0385, 0.5966], ["O", 0.5266, 0.9731, 0.1878], ["B", 0.2504, 0.1343, 0.0904], ["O", 0.4844, 0.8657, 0.3617], ["O", 0.8888, 0.2248, 0.3625], ["O", 0.8809, 0.9866, 0.0776], ["O", 0.6762, 0.9703, 0.5113], ["O", 0.2135, 0.5503, 0.9645], ["O", 0.5024, 0.8474, 0.6197], ["O", 0.7296, 0.4652, 0.688], ["O", 0.8126, 0.4032, 0.3966], ["Mg", 0.3017, 0.4484, 0.0917], ["O", 0.2566, 0.7235, 0.0516], ["B", 0.9894, 0.2975, 0.6099], ["Mg", 0.0732, 0.4744, 0.9982], ["B", 0.9307, 0.2565, 0.1639], ["O", 0.0902, 0.6156, 0.1], ["O", 0.8835, 0.3499, 0.2174], ["B", 0.8152, 0.5265, 0.3865], ["B", 0.1417, 0.2768, 0.1414], ["O", 0.3298, 0.1477, 0.012], ["O", 0.3623, 0.0683, 0.3948], ["O", 0.9017, 0.0605, 0.4688], ["O", 0.62, 0.0174, 0.019], ["O", 0.8877, 0.851, 0.2172], ["B", 0.896, 0.0917, 0.0416], ["O", 0.726, 0.1433, 0.4245], ["B", 0.9673, 0.0605, 0.8437], ["O", 0.5586, 0.5414, 0.6027], ["O", 0.2066, 0.4462, 0.5917], ["B", 0.2134, 0.9471, 0.0476], ["B", 0.512, 0.5186, 0.967], ["O", 0.8599, 0.782, 0.8479], ["O", 0.7157, 0.7462, 0.9766], ["B", 0.3356, 0.064, 0.9311], ["O", 0.6893, 0.6358, 0.7231], ["O", 0.6843, 0.8595, 0.8164], ["B", 0.8405, 0.1419, 0.4234], ["O", 0.3067, 0.1684, 0.6582], ["O", 0.8858, 0.268, 0.6007], ["B", 0.6514, 0.0695, 0.4628], ["O", 0.9399, 0.113, 0.9402], ["O", 0.0848, 0.5611, 0.6994], ["O", 0.539, 0.0914, 0.4584], ["B", 0.9154, 0.856, 0.7844], ["B", 0.8261, 0.9272, 0.1565], ["O", 0.0823, 0.2309, 0.6263], ["O", 0.9395, 0.7572, 0.386], ["B", 0.2352, 0.7824, 0.1493], ["B", 0.8694, 0.8261, 0.3255], ["O", 0.4376, 0.4104, 0.6882], ["O", 0.8894, 0.5915, 0.7085], ["O", 0.1595, 0.3611, 0.0725], ["B", 0.0898, 0.8222, 0.6994], ["O", 0.8091, 0.5745, 0.2898], ["Mg", 0.9144, 0.5545, 0.1774], ["O", 0.1314, 0.8606, 0.7971], ["B", 0.7819, 0.5586, 0.7584], ["B", 0.295, 0.559, 0.8786], ["B", 0.7509, 0.798, 0.8828], ["O", 0.0689, 0.6658, 0.4851], ["O", 0.3442, 0.4014, 0.2906], ["O", 0.0417, 0.117, 0.7792], ["O", 0.4489, 0.8764, 0.8094], ["Mg", 0.219, 0.1303, 0.3423], ["O", 0.8312, 0.5668, 0.4905], ["O", 0.5217, 0.7837, 0.9969], ["O", 0.9089, 0.4903, 0.0298], ["B", 0.9856, 0.5542, 0.7549], ["B", 0.2659, 0.4841, 0.3112], ["O", 0.3402, 0.6526, 0.8493], ["B", 0.0174, 0.0595, 0.4836], ["B", 0.5059, 0.9159, 0.2746], ["O", 0.2296, 0.5186, 0.4084], ["O", 0.1758, 0.0533, 0.0878], ["O", 0.2553, 0.8913, 0.1474], ["B", 0.4597, 0.4826, 0.604], ["O", 0.3892, 0.498, 0.5193], ["B", 0.7486, 0.8841, 0.4876], ["O", 0.9834, 0.5014, 0.8557], ["O", 0.4413, 0.4836, 0.0417], ["O", 0.3703, 0.0929, 0.8291], ["O", 0.8685, 0.1828, 0.1078], ["O", 0.3852, 0.9911, 0.6576], ["O", 0.1236, 0.8916, 0.9916], ["O", 0.0418, 0.2409, 0.1768], ["O", 0.19, 0.7272, 0.2362], ["B", 0.1053, 0.4735, 0.6291], ["B", 0.1626, 0.6985, 0.5495], ["B", 0.4271, 0.4449, 0.7976], ["O", 0.2554, 0.6401, 0.5566], ["B", 0.6264, 0.9798, 0.1192], ["O", 0.2343, 0.2127, 0.1777], ["O", 0.2212, 0.5295, 0.2166], ["O", 0.9173, 0.9649, 0.8097], ["O", 0.5173, 0.4745, 0.857], ["O", 0.1071, 0.7095, 0.92], ["O", 0.7896, 0.5336, 0.8715], ["O", 0.0113, 0.4126, 0.6021], ["O", 0.7162, 0.9382, 0.1772], ["B", 0.3502, 0.3093, 0.3603], ["B", 0.1195, 0.8211, 0.9057], ["O", 0.2594, 0.2745, 0.4166], ["Mg", 0.5669, 0.9169, 0.9107], ["B", 0.0233, 0.6784, 0.3796], ["B", 0.3498, 0.0875, 0.7155], ["B", 0.884, 0.5096, 0.9237], ["Mg", 0.2422, 0.2829, 0.5788]]}, "structure_after_r2scan": {"lattice_angstrom": [[11.825, 0.03, -0.668], [0.03, 12.112, -0.128], [-0.668, -0.128, 11.579]], "sites_fractional": [["O", 0.0994, 0.6879, 0.3159], ["O", 0.1765, 0.7679, 0.6728], ["O", 0.7667, 0.8591, 0.3689], ["B", 0.8692, 0.3084, 0.3012], ["B", 0.1928, 0.6839, 0.024], ["Mg", 0.8003, 0.3987, 0.5445], ["O", 0.7608, 0.7945, 0.5622], ["O", 0.0912, 0.0425, 0.3804], ["B", 0.4238, 0.8841, 0.6605], ["O", 0.6159, 0.6272, 0.0628], ["B", 0.4413, 0.1387, 0.3918], ["Mg", 0.3724, 0.7617, 0.892], ["O", 0.3586, 0.9838, 0.9601], ["B", 0.0485, 0.1056, 0.6519], ["Mg", 0.8862, 0.6855, 0.555], ["O", 0.3344, 0.4368, 0.918], ["B", 0.6131, 0.5272, 0.6515], ["Mg", 0.6297, 0.7854, 0.6534], ["O", 0.9825, 0.7961, 0.7074], ["B", 0.1829, 0.678, 0.2357], ["B", 0.6113, 0.7261, 0.0037], ["B", 0.2365, 0.4937, 0.5456], ["O", 0.4364, 0.25, 0.3701], ["Mg", 0.4412, 0.9401, 0.4534], ["O", 0.0623, 0.0175, 0.5826], ["O", 0.5269, 0.0124, 0.1647], ["B", 0.2938, 0.1765, 0.0607], ["O", 0.4963, 0.8815, 0.315], ["O", 0.8891, 0.2078, 0.3498], ["O", 0.8837, 0.9458, 0.0643], ["O", 0.6802, 0.9656, 0.5078], ["O", 0.2099, 0.5668, 0.9859], ["O", 0.4827, 0.8325, 0.58], ["O", 0.7074, 0.4588, 0.6679], ["O", 0.8201, 0.3912, 0.3607], ["Mg", 0.3102, 0.4597, 0.1191], ["O", 0.3043, 0.7366, 0.0577], ["B", 0.9526, 0.2736, 0.6084], ["Mg", 0.0515, 0.535, 0.0557], ["B", 0.965, 0.224, 0.1589], ["O", 0.1226, 0.676, 0.1173], ["O", 0.9143, 0.3187, 0.1979], ["B", 0.8192, 0.5137, 0.3635], ["B", 0.1517, 0.3035, 0.1316], ["O", 0.3406, 0.1788, 0.9585], ["O", 0.3563, 0.0666, 0.3658], ["O", 0.9047, 0.0399, 0.4461], ["O", 0.6156, 0.0284, 0.9912], ["O", 0.8553, 0.809, 0.2029], ["B", 0.9162, 0.0502, 0.0406], ["O", 0.7214, 0.1229, 0.3939], ["B", 0.9656, 0.0435, 0.8302], ["O", 0.5073, 0.5043, 0.6046], ["O", 0.1391, 0.4233, 0.577], ["B", 0.2913, 0.9765, 0.0566], ["B", 0.5295, 0.5405, 0.0462], ["O", 0.8505, 0.7817, 0.8447], ["O", 0.7243, 0.7573, 0.9854], ["B", 0.3713, 0.082, 0.9063], ["O", 0.656, 0.6275, 0.6968], ["O", 0.6642, 0.8541, 0.8086], ["B", 0.8386, 0.1247, 0.4026], ["O", 0.2946, 0.1629, 0.6497], ["O", 0.8481, 0.2434, 0.5759], ["B", 0.6505, 0.0604, 0.4481], ["O", 0.9665, 0.0749, 0.9441], ["O", 0.0604, 0.5467, 0.7108], ["O", 0.5388, 0.0908, 0.4527], ["B", 0.9078, 0.848, 0.7783], ["B", 0.8137, 0.9048, 0.1398], ["O", 0.0532, 0.2126, 0.6044], ["O", 0.9327, 0.7548, 0.3975], ["B", 0.3087, 0.7996, 0.158], ["B", 0.8511, 0.8062, 0.3224], ["O", 0.4493, 0.4054, 0.7621], ["O", 0.8659, 0.5933, 0.7041], ["O", 0.1261, 0.4081, 0.1203], ["B", 0.0976, 0.8222, 0.7279], ["O", 0.8063, 0.5752, 0.2725], ["Mg", 0.785, 0.6441, 0.1299], ["O", 0.1302, 0.9002, 0.8152], ["B", 0.7587, 0.5587, 0.7417], ["B", 0.2901, 0.5444, 0.9079], ["B", 0.744, 0.8038, 0.8794], ["O", 0.0669, 0.6736, 0.5184], ["O", 0.335, 0.4098, 0.3055], ["O", 0.026, 0.1082, 0.7646], ["O", 0.4193, 0.8513, 0.7689], ["Mg", 0.2024, 0.113, 0.3034], ["O", 0.8299, 0.5455, 0.4782], ["O", 0.5225, 0.7887, 0.9741], ["O", 0.8837, 0.5556, 0.0455], ["B", 0.9649, 0.5594, 0.7665], ["B", 0.2662, 0.4996, 0.3308], ["O", 0.3351, 0.6165, 0.8449], ["B", 0.0242, 0.0348, 0.4617], ["B", 0.4716, 0.9337, 0.2191], ["O", 0.2144, 0.5098, 0.4255], ["O", 0.2716, 0.0821, 0.1151], ["O", 0.3593, 0.9054, 0.1502], ["B", 0.4274, 0.4421, 0.6521], ["O", 0.3311, 0.4155, 0.5808], ["B", 0.7405, 0.8728, 0.4807], ["O", 0.968, 0.5319, 0.8796], ["O", 0.4599, 0.521, 0.1215], ["O", 0.4164, 0.0758, 0.8028], ["O", 0.9026, 0.1352, 0.1183], ["O", 0.378, 0.9864, 0.6188], ["O", 0.1854, 0.9222, 0.0211], ["O", 0.0836, 0.2176, 0.1613], ["O", 0.2596, 0.7727, 0.2506], ["B", 0.0588, 0.4523, 0.6432], ["B", 0.1659, 0.6761, 0.599], ["B", 0.4402, 0.4428, 0.873], ["O", 0.2459, 0.598, 0.6066], ["B", 0.6193, 0.9998, 0.0999], ["O", 0.2639, 0.2758, 0.1103], ["O", 0.2514, 0.5734, 0.2436], ["O", 0.8981, 0.959, 0.7826], ["O", 0.5329, 0.4851, 0.9386], ["O", 0.1377, 0.7465, 0.9281], ["O", 0.7652, 0.5437, 0.8618], ["O", 0.9651, 0.3859, 0.6453], ["O", 0.7129, 0.9449, 0.1602], ["B", 0.3338, 0.3065, 0.3573], ["B", 0.1508, 0.8583, 0.9262], ["O", 0.2368, 0.262, 0.387], ["Mg", 0.5365, 0.9309, 0.8797], ["B", 0.041, 0.7047, 0.4028], ["B", 0.3576, 0.0801, 0.6879], ["B", 0.8643, 0.5444, 0.9311], ["Mg", 0.2172, 0.2715, 0.5575]]}, "notes_on_the_results": {"known_limit": "Against 12 measured cases on GaN and SiC, ten of this method's conduction edges were within about 0.8 eV, as often high as low. MgO's was about 3 eV too low, and that of an oxide of Al and Ti 1.5 eV too high. So a change in the barrier for electrons between insulators was no better than predicting none. "}, "run_times": ["r²SCAN and HSE06 on the channel's crystal in our DFT code (8 atoms): 8 s on 16 vCPUs (Intel Xeon).", "melt, quench and vibrations of the glass with PET-MAD, 6 runs (132 atoms): 3,527 to 3,620 s each on 4 vCPUs (AMD EPYC).", "r²SCAN relaxation of the glass in our DFT code, 6 runs (132 atoms): 134 to 739 s each on 16 vCPUs (AMD EPYC, Intel Xeon).", "levels of the glass in our DFT code, once with HSE06 and twice with dielectric-dependent PBE0, 6 runs (132 atoms): 233 to 580 s each on 16 vCPUs (AMD EPYC, Intel Xeon).", "melt and quench of the insulator on the channel with PET-MAD, 10 runs (300 atoms): 904 to 1,812 s each on 16 vCPUs (AMD EPYC, Intel Xeon).", "r²SCAN relaxation of the stack in our DFT code, 10 runs (396 atoms): 189 to 757 s each on 16 vCPUs (AMD EPYC, Intel Xeon)."]}